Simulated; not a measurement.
{"material": "amorphous Si₆₉Al₁₇Ca₁₄ oxide", "nominal_atomic_percent": {"Al": 6.13, "Ca": 5.05, "O": 63.96, "Si": 24.86}, "how_its_cells_were_made": "The learned potential PET-MAD-S 1.6 cooled 6 melts of about 99 atoms (starting temperature 3800 to 4500 K) at 84 to 99 K/ps, with its pressure corrected to DFT's, to 45% of their starting temperature, and then to 300 K in a few ps. VASP, in r²SCAN+rVV10 without spin, then relaxed each glass's atoms and volume at 0 K. Springs kept the hot anions from pairing. So fast a quench leaves more disorder than a real glass has, and the composition may really crystallise or unmix.", "cell": "Number 6 of 6. One cell's values scatter about the glass's.", "atoms_in_the_cell": {"Al": 6, "Ca": 5, "O": 62, "Si": 24}, "structure": {"method": "A learned potential's quench, last relaxed in r²SCAN+rVV10 by our DFT code.", "cubic_cell_side_angstrom": 10.94, "positions_angstrom": {"Al": [[6.34, 1.96, 3.23], [5.47, 3.11, 0.08], [7.83, 1.35, 6.71], [9.13, 7.44, 2.98], [8.63, 6.32, 7.91], [2.66, 2.37, 1.42]], "Ca": [[3.21, 1.94, 8.44], [7.49, 8.59, 5.25], [2.57, 4.79, 10.09], [9.89, 3.42, 7.86], [0.86, 0.08, 10.91]], "O": [[9.63, 4.25, 4.52], [2.54, 6.3, 3.44], [5.04, 9.78, 5.75], [0.85, 3.31, 9.14], [7.47, 7.56, 2.5], [5.42, 3.35, 4.08], [9.53, 1.69, 6.2], [2.76, 0.49, 1.27], [9.52, 9.1, 3.4], [3.26, 6.53, 0.82], [2.05, 4.11, 4.76], [0.53, 6.18, 5.07], [9.22, 8.81, 0.07], [0.99, 2.3, 0.65], [10.39, 0.56, 4.05], [8.0, 2.26, 3.53], [5.37, 8.16, 0.88], [8.15, 1.93, 8.3], [10.8, 4.73, 0.07], [9.57, 2.47, 10.31], [9.63, 5.43, 6.79], [7.2, 9.95, 1.46], [7.39, 4.83, 3.27], [6.75, 7.03, 9.62], [4.81, 6.63, 7.88], [7.33, 7.25, 7.11], [8.01, 4.94, 8.82], [4.93, 0.65, 7.83], [5.17, 4.66, 6.24], [2.7, 2.09, 3.23], [3.05, 8.9, 1.72], [9.7, 10.93, 1.51], [3.53, 4.21, 8.14], [0.24, 10.56, 6.42], [1.72, 8.94, 7.92], [2.71, 4.21, 1.65], [7.25, 10.63, 6.62], [0.78, 8.39, 10.29], [3.0, 6.1, 6.11], [5.61, 0.55, 3.72], [10.33, 9.88, 8.82], [0.94, 10.06, 2.48], [8.99, 6.87, 4.66], [3.77, 2.37, 5.75], [1.45, 0.5, 8.75], [5.63, 8.98, 3.42], [3.8, 2.62, 10.87], [4.86, 5.57, 2.62], [6.83, 2.2, 10.57], [5.79, 4.75, 10.51], [8.21, 5.56, 0.38], [9.41, 3.84, 1.95], [6.55, 2.35, 6.08], [1.22, 1.84, 5.54], [5.77, 9.07, 8.16], [5.88, 3.12, 1.85], [9.67, 7.29, 8.87], [8.32, 0.16, 10.26], [3.27, 10.31, 3.83], [10.1, 6.42, 2.01], [2.06, 6.47, 8.88], [3.36, 8.52, 10.04]], "Si": [[5.68, 10.38, 7.18], [2.55, 10.28, 2.37], [0.1, 3.17, 10.56], [6.41, 8.63, 2.02], [9.94, 5.7, 5.23], [8.64, 3.73, 3.36], [8.16, 1.72, 9.88], [8.54, 10.19, 0.6], [7.15, 5.5, 10.1], [4.02, 5.39, 7.18], [6.11, 7.51, 8.2], [2.05, 5.7, 4.87], [2.02, 7.99, 9.21], [10.81, 0.94, 5.56], [2.45, 2.55, 4.73], [3.26, 5.6, 2.17], [5.89, 4.41, 2.9], [0.75, 10.25, 7.93], [5.23, 3.15, 5.73], [3.79, 8.06, 0.58], [10.36, 10.37, 2.92], [9.63, 5.2, 1.09], [4.83, 10.19, 4.2], [10.18, 8.51, 9.71]]}}, "density": {"method": "The volume that VASP's r²SCAN+rVV10 gave after the learned potential's quench.", "known_error": "It was 4% from the measured density (root mean square) in 45 oxide glasses and dense films.", "g_per_cm3": 2.57}, "thermal_conductivity": {"method": "Calculated by the harmonic theory of Allen and Feldman, in r²SCAN+rVV10 without spin, by our plane-wave PAW DFT code. That relaxed the cell's atoms again at its volume, to 0.003 eV/Å, and found its force constants by perturbation theory, at 500 eV and Γ. They were interpolated to 4×4×4 wavevectors, with the long-ranged forces of the Born charges. A mode's diffusivity sums its couplings to the others by the heat flux, and we gave that sum's delta function a Gaussian's standard deviation of 1.5 meV, which is four spacings of the lower half of the modes. The modes have Bose–Einstein statistics, and the structure is frozen at every temperature. Anharmonicity, the long free paths of sound waves, any electrons' heat and a film's interfaces are left out.", "known_error": "It usually reads low, and it failed its check on films. For about 55 bulk oxide glasses at room temperature, it gave a median 0.8 of the measured value, and 0.65 to 1.1 for eight in ten. About a quarter of those were measured as diffusivities, which we multiplied by our own heat capacities. For 19 oxide and nitride films the median was 0.8 too, but that range was 0.5 to 1.6, and it predicted the changes between one laboratory's films no better than assuming none. In–Zn and In–Ga–Zn oxides read 0.45 to 0.75, and no oxide of Hf or Zr could be checked. Other temperatures are nearly unchecked, and the cold values can be much lower still, as Si₃N₄'s was at 100 K.", "at_300_k_w_per_m_k": 0.976, "along_x_y_and_z_at_300_k_w_per_m_k": [1.08, 0.894, 0.953], "by_temperature_w_per_m_k": {"100 K": 0.494, "150 K": 0.682, "200 K": 0.812, "250 K": 0.906, "300 K": 0.976, "400 K": 1.07, "500 K": 1.13, "600 K": 1.17}}, "dielectric_response": {"method": "Perturbation theory in r²SCAN+rVV10 by our DFT code, on a shifted 2×2×2 mesh, with the ions' part from the harmonic modes at Γ. One soft mode can dominate that part in a cell.", "known_error": "These weren't themselves checked against measurements. In 356 oxide cells both constants were a median 2% above those of a method in VASP, whose static constant erred by about 25% against measured oxides. That one was 1.6 to 1.8 times too high for five of nine films with much La or Zr, and only 0.4 to 0.6 of the four highest measured constants, those of Nb₂O₅, SrTa₂O₆, LaLuO₃ and a bismuth borate.", "electronic_dielectric_constant": 2.41, "static_dielectric_constant": 5.99, "mean_born_charges_e": {"Al": 2.71, "Ca": 2.35, "O": -1.68, "Si": 3.18}}, "run_times": ["r²SCAN+rVV10 relaxation, perturbation theory with a field and Allen–Feldman sums in our DFT code (97 atoms): 419 s on 16 vCPUs (AMD EPYC)."]}